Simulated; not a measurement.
{"material": "I4₁/amd HfSiO₄(101) on Im-3m Ta(110)", "what": "A dielectric film's permittivity, and the inverse capacitance of its ideal interface, calculated in r²SCAN+rVV10", "check_against_measurements": "The interface capacitance from this method failed its check against measurements, so it is only an ideal, abrupt interface's and shouldn't be taken for a real device's. On six measured capacitors it did worse than guessing, being about 60 m²/F too low for two of amorphous Al₂O₃, for which sapphire stood in, and from 7 too low to 9 too high for the others. The permittivities were far better than guessing, but also missed the bars that were set beforehand: the static one through a few crystals with soft modes, and the electronic one narrowly.", "cell": {"method": "Both lattices are from r²SCAN+rVV10 in VASP, and the electrode is strained to fit the film. This is the pair's smallest fit, whose faces needn't be those that would grow. The learned potential PET-MAD, with D3's dispersion, relaxed 32 placings and chose the endings and how the two lie. r²SCAN+rVV10 in our DFT code then relaxed the stack to 0.01 eV/Å, within any symmetry that it nearly had, and with the electrode's last 3 Å held where that potential left it. The DFT runs have no spin. It wasn't searched for unstable modes, and nothing tests whether the two would react.", "film": {"bulk_lattice_lengths_A": [6.557, 6.557, 5.963], "atoms": 60, "thickness_between_outer_atoms_A": 20.5, "plane_at_the_interface_before_relaxing": "2 O and 1 Hf"}, "electrode": {"bulk_lattice_lengths_A": [3.294, 3.294, 3.294], "atoms": 20, "thickness_between_outer_atoms_A": 9.9, "plane_at_the_interface_before_relaxing": "4 Ta", "strain_in_the_plane": "−0.5% and −4.9%"}, "shortest_distance_across": "2.20 Å, from the electrode's Ta to the film's O"}, "definitions": "The permittivity is along the film's normal. For a film of thickness t, 1/C per area is t/(ε ε₀) plus this one interface's inverse capacitance, and a capacitor's other interface adds its own. t counts from where the film would begin if all its atoms had the density of its middle, and each Å by which that plane is moved into the film adds 11.29/ε m²/F. A negative value only means that the film acts thinner than t. The added oxide thickness is the same quantity in Å of SiO₂. The electrode's imperfect screening is included. A small part of that, the Fermi level's rise within its bands, was worked out from its levels outside the program. Here t counts from 1.10 Å above the electrode's highest atom. Our DFT code's own output counts t from the input's dielectric_boundary, midway between the two sides, and lacks that small part, so it prints another value.", "with_relaxed_ions": {"method": "r²SCAN+rVV10, on 5×5 k-points with 0.15 eV of Gaussian smearing. A charged sheet over the film draws in 3×10¹² electrons per cm², and the values come from a straight line through the potential's change in the film. The ions relax in its field, at 0 K, with the film free along its normal and in shear but clamped in its plane. Constant forces cancel those that the first relaxation left.", "program": "Our DFT code (PAW, 500 eV)", "known_error": "The permittivity was a median of 4% from measurements at room temperature, on 39 crystals, but four of the five measured above 30 came out 18 to 110% too high. The inverse capacitance failed its check, and in trials on about 40 stacks a thicker film, a tighter relaxation or an electrode's finer k-mesh moved it by up to 0.8 m²/F, but for one that then fell into another structure.", "errors_from_the_lines_bend_and_any_leak_alone": {"permittivity": 0.06, "inverse_capacitance_m2_per_F": 0.06}, "static_permittivity": 11.6, "inverse_interface_capacitance_m2_per_F": 0.0, "added_oxide_thickness_A": 0.0}, "with_frozen_ions": {"method": "r²SCAN+rVV10, on 5×5 k-points with 0.15 eV of Gaussian smearing. A charged sheet over the film draws in 3×10¹² electrons per cm², and the values come from a straight line through the potential's change in the film. The ions are frozen.", "program": "Our DFT code (PAW, 500 eV)", "known_error": "The permittivity was 5% too high on average, against 36 measured crystals. This inverse capacitance wasn't compared with measurements. A k-mesh twice as fine moved it by up to 0.3 m²/F on ten electrodes. VASP repeated it within 0.5 on five of the six stacks that had a value in both codes.", "errors_from_the_lines_bend_and_any_leak_alone": {"permittivity": 0.003, "inverse_capacitance_m2_per_F": 0.02}, "electronic_permittivity": 3.77, "inverse_interface_capacitance_m2_per_F": -0.8, "added_oxide_thickness_A": -0.3}, "bulk_crystal": {"method": "The dielectric response of the film's bulk crystal in r²SCAN+rVV10, along the film's normal, at 0 K and in a fixed cell", "program": "our DFT code", "known_error": "Against measurements, the electronic value was 5% too high on average (41 crystals). The static one was a median of 5% off (43), but up to 60% too high where a mode is soft, and over three times too high in rutile.", "pressure_at_this_lattice_GPa": 0.7, "static_permittivity": 11.4, "electronic_permittivity": 3.77}, "structure": {"about": "As relaxed above. The first 60 atoms are the film's.", "cell_in_the_plane_A": [[5.512, 0.0], [1.612, 5.271]], "symbols": "Hf O O O O Si Si O O O O Hf Hf O O O O Si Si O O O O Hf Hf O O O O Si Si O O O O Hf Hf O O O O Si Si O O O O Hf Hf O O O O Si Si O O O O Hf Ta Ta Ta Ta Ta Ta Ta Ta Ta Ta Ta Ta Ta Ta Ta Ta Ta Ta Ta Ta", "positions_A": "4.52 3.34 38.13; 3.15 4.79 38.30; 5.50 1.61 38.30; 2.90 2.14 37.83; 6.08 4.50 37.48; 0.29 0.22 37.55; 2.97 2.20 36.25; 4.31 3.19 36.11; 0.43 0.32 35.88; 1.71 2.78 35.44; 3.16 0.82 35.44; 5.83 4.31 35.15; 1.41 1.04 34.08; 5.49 2.55 33.73; 4.04 4.50 33.73; 6.81 5.04 33.48; 2.87 2.12 32.99; 4.17 3.09 32.96; 6.93 5.13 31.86; 1.11 0.82 31.83; 4.30 3.18 31.34; 4.01 0.40 31.07; 1.55 3.72 31.07; 2.56 1.89 30.76; 5.31 3.93 29.65; 2.25 0.16 29.34; 0.81 2.11 29.34; 3.56 2.63 29.05; 6.77 5.01 28.57; 0.95 0.70 28.55; 3.70 2.74 27.44; 5.00 3.70 27.42; 1.09 0.80 26.94; 2.40 3.28 26.65; 3.84 1.33 26.65; 6.46 4.78 26.34; 2.09 1.55 25.23; 6.15 3.04 24.91; 4.71 4.99 24.91; 0.35 0.26 24.65; 3.54 2.62 24.16; 4.84 3.58 24.13; 0.47 0.35 23.03; 1.77 1.31 22.98; 4.97 3.68 22.51; 4.66 0.88 22.27; 2.21 4.20 22.27; 3.23 2.39 21.91; 5.98 4.43 20.85; 2.98 0.69 20.46; 1.53 2.65 20.46; 4.21 3.12 20.18; 0.39 0.29 19.89; 1.69 1.25 19.66; 4.36 3.23 18.55; 5.67 4.19 18.64; 1.79 1.33 18.03; 3.13 3.90 17.76; 4.64 1.85 17.76; 0.01 0.01 17.79; 4.86 1.56 6.00; 0.32 0.24 8.27; 4.86 1.56 10.66; 0.33 0.24 13.08; 4.84 1.62 15.48; 2.10 1.56 6.00; 3.08 0.24 8.27; 2.10 1.55 10.70; 3.08 0.25 13.10; 2.08 1.54 15.86; 5.67 4.19 6.00; 1.13 2.87 8.27; 5.67 4.19 10.65; 1.14 2.87 13.10; 5.75 4.25 15.28; 2.91 4.19 6.00; 3.88 2.87 8.27; 2.91 4.19 10.66; 3.89 2.88 13.07; 2.96 4.15 15.48"}, "run_times": ["structure search with the learned potential PET-MAD and D3 (80 atoms): 175 s on 16 vCPUs (Intel Xeon).", "r²SCAN+rVV10 relaxation of the stack in our DFT code (80 atoms): 189 s on 16 vCPUs (AMD EPYC).", "r²SCAN+rVV10 gating of the stack with frozen ions in our DFT code (80 atoms): 341 s on 16 vCPUs (AMD EPYC).", "r²SCAN+rVV10 gating of the stack with relaxed ions in our DFT code (80 atoms): 1,295 s on 16 vCPUs (AMD EPYC).", "r²SCAN+rVV10 dielectric response of the bulk crystal in our DFT code (12 atoms): 65 s on 16 vCPUs (AMD EPYC)."]}